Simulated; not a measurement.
{"formula": "LiCoO2", "space_group": "R-3m", "property": "an insulator's quasiparticle gap, with spin–orbit coupling", "method": {"name": "G₀W₀ with spin–orbit coupling, starting from the crystal as relaxed in r²SCAN+U (U = 2.3 eV on Co)", "program": "dft", "run_in": "G₀W₀ from r²SCAN", "as_run": ["G₀W₀ from r²SCAN, by the DFT code, on the structure that r²SCAN+U relaxed in the DFT code, with the screening's full dependence on frequency and without phonons."], "in_general": "One step of many-body perturbation theory corrects the band edges, usually r²SCAN's. With elements beyond Ni, each then moves as spin–orbit coupling moves it in r²SCAN. Excitons and phonons are left out. On 23 heavy-atom crystals it missed measured gaps by 0.2 eV on average and 0.9 at worst, mostly too wide. Beyond those, CsF's was 0.8 too narrow. Copper's filled d levels make gaps about 1 eV too narrow, probably partly because our basis is incomplete. The DFT code calculates the quasiparticle levels, and r²SCAN's with and without the coupling. Our own scripts extrapolate the first in plane waves and k-points, interpolate them onto the crystal's denser bands, and add the coupling's effect.", "caveats": ["No parameter was fitted to measurement, but r²SCAN is G₀W₀'s usual start here because it came nearest to measured gaps in tests, which may have included this crystal."]}, "caution": "Some of these results are doubtful; see the notes after them.", "values": {"band_gap_by_G₀W₀_in_eV": 2.95, "least_direct_gap_by_G₀W₀_in_eV": 2.99, "excess_of_the_least_direct_gap_over_the_band_gap_by_G₀W₀_in_eV": 0.04}, "structure": {"cell": {"a": 2.807, "c": 14.002}, "sites": [["Li", "3a", 0, 0, 0], ["Co", "3b", 0, 0, 0.5], ["O", "6c", 0, 0, 0.2398]], "relaxed_in": "r²SCAN+U (U = 2.3 eV on Co)", "starting_structure": "a measured one from the Crystallography Open Database"}, "notes_on_the_results": {"notes": ["G₀W₀ from r²SCAN, by the DFT code, on the structure that r²SCAN+U relaxed in the DFT code, with the screening's full dependence on frequency and without phonons.", "Band gap by G₀W₀: 2.95 eV, indirect, from a point near k = (0.15, 0.07, 1.36) to a point near k = (0.27, 0, 1.14). At their nearest, the two edges' k-points lie 0.28 Å⁻¹ apart. The least direct gap is 2.99 eV, at a point near k = (0.25, 0.01, 1.11). Other k-points, in another valley or along a flat band, lie so near an edge in energy that whether the gap is direct is too close to tell. Taken at face value, the valence band is 0.03 eV lower at a point near k = (0.22, 0, 0.89) than at a point near k = (0.15, 0.07, 1.36). Here k is in the reciprocal axes of the conventional cell. No atom is heavy enough for spin–orbit coupling to matter, so it wasn't calculated.", "In r²SCAN, G₀W₀'s two edge states lie 1.92 eV apart. With bare exact exchange in place of r²SCAN's exchange and correlation they would lie 16.9 eV apart, so screening takes back 14.0 eV. The quasiparticles' weights Z are 0.68 at the top and 0.69 at the bottom.", "Convergence: 256 k-points, with the screening and the empty bands cut off at 100 eV, give an unconverged 3.14 eV. Extrapolating the mesh, from 128 and 256 points, changes that by 0.00 eV. Extrapolating the basis, by runs with harder PAW files and cutoffs of up to 600 eV on a coarser mesh, changes it by −0.19 eV. An edge lies between the mesh's points, where the correction is interpolated. The numerical error is about ±0.09 eV, mostly from the basis.", "If the gap lies between d levels of Co, it is among the least sure in GW, and two starts can differ by over 0.5 eV. "], "on_the_method": {"caveats": ["An edge lies between the mesh's points, where the correction is interpolated. The numerical error is about ±0.09 eV, mostly from the basis."], "uncertainty_of_the_calculation": {"band gap": "0.09 eV"}}}, "run_times": {"this_calculation": ["G₀W₀@r²SCAN quasiparticle energies with their ground state, 6 runs (4 atoms): from 3 s (16 k-points, 88 bands, 100 eV screening cutoff) to 6.8 min (16 k-points, 1,079 bands, 600 eV screening cutoff) on 4 vCPUs (Intel Xeon), summing to 12 min.", "r²SCAN+U single point with band energies (4 atoms, 1,323 k-points, bands at 23 k-points): 3 s on 4 vCPUs (Intel Xeon).", "Together these used 49 vCPU-minutes."]}}